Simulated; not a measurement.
{"formula": "MnVO3", "space_group": "Pnma", "property": "relaxed structure and formation energy", "method": {"name": "r²SCAN", "program": "dft", "known_error": "On oxides and halides in our tests, it missed measured formation enthalpies by 0.07 eV per atom and volumes by 1% on average. Its competing phases and elements may have used any of our builds. Put on one zero, their energies agreed within 0.13 meV per atom in nine of ten, but about one magnetic run in fifty ended in another state."}, "notes": ["A learned potential took the relaxation's first steps, and DFT finished it. No distortion of lower symmetry was looked for, except any that an order of spins or orbitals brings, so the crystal may be unstable against one.", "The hull is built from a list of measured and predicted phases of these elements, in the same method. Most of those were relaxed by a learned potential and then loosely by DFT, which in a few left the potential's cell as it was.", "In our tests the cohesive energies of 22 transition metals missed by 0.4 eV per atom on average, and a compound carries its elements' errors in proportion.", "The states at the Fermi level are averaged over about 0.1 eV.", "A label such as O1 counts that element's sites, in the structure's order.", "A real form can lie above another if it is made at high pressure or temperature. DFT can also misrank two forms, as r²SCAN puts rutile above anatase, and hcp Co above bcc.", "Without a U, r²SCAN can turn an insulating oxide or halide with moments into a metal.", "r²SCAN can give a metal moments that are too large, or that the real one lacks, and can choose the wrong order."], "caution": "Some of these results are doubtful; see the notes after them.", "structure": {"cell": {"a": 5.234, "b": 7.384, "c": 5.077}, "sites": [["Mn", "4c", 0.0524, 0.25, 0.487], ["V", "4a", 0, 0, 0], ["O", "4c", 0.451, 0.25, 0.6203], ["O", "8d", 0.1968, 0.5617, 0.685]], "relaxed_in": "r²SCAN", "before_relaxation": {"source": "a calculated one from the Materials Project", "space_group": "Pnma", "cell": {"a": 5.315, "b": 7.602, "c": 5.191}, "sites": [["Mn", "4c", 0.0516, 0.25, 0.4913], ["V", "4a", 0, 0, 0], ["O", "4c", 0.4515, 0.25, 0.6137], ["O", "8d", 0.2045, 0.5593, 0.6833]]}}, "values": {"formation_energy_eV_per_atom": -2.352, "energy_above_hull_meV_per_atom": 51, "cohesive_energy_eV_per_atom": 5.64, "band_gap_eV": 0.0, "states_at_fermi_level_per_eV_per_atom": 0.26, "unenhanced_sommerfeld_coefficient_mJ_per_K2_per_mol_of_atoms": 0.61, "density_g_per_cm3": 5.21, "volume_Å3_per_atom": 9.81, "magnetic_order": "ferromagnetic", "kind_of_order_is_decided_in_this_method": false, "net_moment_μB_per_formula_unit": 6.0, "dimensions_of_bonding": 3, "is_polar": false, "nearest_neighbours_Å": {"V–O": 1.9, "Mn–O": 2.06}, "neighbours": {"Mn": "8 O at 2.06 to 2.62 Å [2 more O at 3.13 to 3.22 Å]", "V": "6 O (2 at 1.90 and 4 at 1.96 Å) [VO₆ octahedron]", "O1": "2 V at 1.96 Å and 2 Mn at 2.06 and 2.19 Å", "O2": "2 V at 1.90 and 1.96 Å and 3 Mn (1 at 2.10, 1 at 2.45 and 1 at 2.62 Å)"}, "shortest_distances_of_other_pairs_Å": {"Mn–V": 2.98, "Mn–Mn": 3.56, "V–V": 3.65}, "lowest_mixture_of_other_formulas": [{"formula": "Mn3V2O8", "space_group": "Cmce", "share_of_atoms": 0.65, "formation_energy_eV_per_atom": -2.367, "structure_is_from": "the Materials Project"}, {"formula": "MnV2O4", "space_group": "Fd-3m", "share_of_atoms": 0.35, "formation_energy_eV_per_atom": -2.471, "structure_is_from": "the Materials Project"}], "energy_above_that_mixture_meV_per_atom": 51}, "measured": ["The measured magnetic order of its Mn atoms is antiferromagnetic, either a helix or a spin-density wave, at 1.7 K, by neutron diffraction, on a powder (Markkula et al., Physical Review B, 2011).", "The measured Néel temperature of its Mn atoms is 46.3 K, by neutron diffraction, on a powder (Markkula et al., Physical Review B, 2011).", "The measured Weiss temperature is −154 K, fitted between 120 and 200 K, from the magnetic susceptibility, on a polycrystal (Markkula et al., Physical Review B, 2011).", "A real order can be non-collinear, or repeat over a longer distance than any of the few arrangements that are calculated."], "notes_on_the_results": {"notes": ["In r²SCAN+U the crystal comes out antiferromagnetic instead.", "Through its 8 O, Mn shares faces with 2 V, edges with 4 Mn and 4 V, and corners with 6 Mn and 2 V. Through its 6 O, V shares faces with 2 Mn, edges with 4 Mn, and corners with 2 Mn and 6 V (V–O–V 141 to 142°).", "The formation energy is relative to antiferromagnetic δ-Mn (lower in r²SCAN than its usual form), bcc V and O₂ molecules.", "Another structure of this formula, one from OQMD in space group R-3, lies 47 meV per atom below the crystal. That structure has a formation energy of −2.399 eV per atom and 10.4 Å³ per atom, and is listed with 10 atoms in its primitive cell. On its own mesh of k-points, that structure's gap is 0.7 eV in r²SCAN (a full calculation may find another magnetic order, and a gap that differs by about 1 eV).", "The relaxed crystal is itself among the listed phases, one from the Materials Project, and the Materials Project or the COD lists a sample in its space group.", "The magnetic order is undecided, since the lowest states are too close to rank with confidence.", "It has no gap, as the valence and conduction bands overlap, by at least 0.32 eV."]}, "run_times": {"relaxation_and_ground_state": ["r²SCAN single point, 2 runs (20 atoms, spin-polarised): 18 s (54 k-points) and 50 s (480 k-points) on 4 vCPUs.", "r²SCAN single point (20 atoms, 480 k-points, spin-polarised): 23 s on 16 vCPUs (AMD EPYC).", "r²SCAN relaxation (20 atoms, 200 k-points, spin-polarised, 8 steps): 18 s on 16 vCPUs (AMD EPYC).", "r²SCAN single point, 19 runs (spin-polarised): from 9 s (20 atoms, 150 k-points, light settings) to 1.9 min (40 atoms, 240 k-points) on 16 vCPUs, summing to 8.2 min.", "r²SCAN relaxation, 3 runs (spin-polarised): from 61 s (40 atoms, 96 k-points, 8 steps) to 99 s (40 atoms, 100 k-points, 7 steps) on 16 vCPUs (AMD EPYC), summing to 3.7 min.", "r²SCAN single point with band energies, 6 runs (20 atoms, 480 k-points, spin-polarised): from 23 s (bands at 4 k-points) to 61 s (bands at 325 k-points) on 16 vCPUs (AMD EPYC), summing to 3.8 min.", "Together these used 4.5 vCPU-hours."]}}